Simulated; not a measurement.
{"formula": "CrFeRuAl", "space_group": "Imm2", "property": "magnetocrystalline anisotropy and orbital moments", "method": {"name": "r²SCAN with spin–orbit coupling, in the projected form, by second variation, summed by tetrahedra", "program": "dft", "known_error": "On 20 ferromagnetic metals in our tests, given their measured structures and orders, it had the measured easy direction for 16 and the anisotropy constant within a factor of two for 10, but another order can reverse its sign. r²SCAN has no unique form for spins that can tilt. On 60 random magnets with small cells, in the DFT code but with smearing, older PAW data and coarser k-meshes, the spin–orbit part in its multicollinear form, which we trust less, differed from the projected form's by a median of 21%, and had the other sign for 6. In the projected form, second variation came within 10% of self-consistent runs for 56 of the 58 of those that had both."}, "notes": ["In the calculated order, spins are opposed in all of the Cr–Fe pairs at 2.50 Å and in none at 2.62 Å. The real crystal's pattern can be another.", "The remaining notes are on the crystal's structure and ground state.", "r²SCAN puts the magnetic metals Cr, Fe and Co too low in energy beside many of their compounds, so one that has been made can seem unstable, most of all where that element is among its competing phases.", "r²SCAN can give a metal moments that are too large, or that the real one lacks, and can choose the wrong order."], "values": {"anisotropy_constant_MJ_per_m3": 0.52, "anisotropy_energy_meV_per_magnetic_atom": 0.084, "easy_axis": "b", "hard_axis": "a", "direction_is_clear_of_the_k_point_error": true, "orbital_moments_μB": {"spins along b": {"Cr": -0.014, "Fe": 0.062, "Ru": 0.004, "Al": -0.002}, "spins along c": {"Cr": -0.011, "Fe": 0.06, "Ru": -0.002, "Al": -0.001}}}, "structure": {"cell": {"a": 3.977, "b": 4.079, "c": 6.311}, "sites": [["Cr", "2a", 0, 0, 0], ["Fe", "2b", 0, 0.5, 0.2598], ["Ru", "2b", 0, 0.5, 0.7506], ["Al", "2a", 0, 0, 0.5045]], "relaxed_in": "r²SCAN", "starting_structure": "a calculated one from the Open Quantum Materials Database"}, "ground_state": {"method": "r²SCAN", "program": "dft", "energy_above_hull_meV_per_atom": 224, "magnetic_order": "antiferromagnetic"}, "notes_on_the_results": {"notes": ["Spin–orbit coupling is added to the collinear state by second variation. In r²SCAN the spin moments within atomic spheres are Cr ±1.94, Fe ±2.38 μB. The magnetic atoms are taken to be those of Cr and Fe.", "The easiest direction is b. Spins along c cost 0.084 meV per magnetic atom more, and along a, the hardest, 0.095. The barrier between the first two is K = 0.52 MJ/m³, to within about 0.05 from the k-points and how they are summed.", "In meV per magnetic atom, the energy along c less that along b is made of +0.047 from spin–orbit coupling in second variation with smearing, −0.003 from removing the smearing and +0.040 from the dipolar fields between the atoms (without a sample's shape). Half the change in each element's spin–orbit energy is Cr +0.001, Fe +0.032, Ru +0.008, Al +0.001. That splits what two elements cause together equally between them, and would add up to the first part if second order were exact.", "Orbital moments are means over a site's atoms, projected on orthogonalised (Löwdin) atomic orbitals, in second variation, and positive where parallel to the atom's spin.", "The dipolar part is summed over the spin density of the run without spin–orbit coupling. It leaves out each atom's field on itself, taking an atom to be all the points that lie nearest to it.", "In its projected form, r²SCAN sees the spin density only along the direction that is being tested, so a tilt of the spins away from that direction has no exchange field.", "The finest k-mesh has 12,150 points. The directions' energies are summed on it by tetrahedra, which have no smearing but converge more slowly with the k-mesh. The density, the spin and orbital moments and the elements' shares have a Gaussian smearing of 0.1 eV. The PAW data and the cutoff, of 561 eV, are the defaults of the DFT code.", "The anisotropy is for 0 K, and includes the dipolar energy. We haven't tested the orbital moments against measurements. The anisotropy belongs to the distorted crystal, and can be quite different in space group F-43m, with which the relaxation began.", "The remaining notes are on the crystal's structure and ground state.", "The crystal's relaxation began in space group F-43m with 4 atoms in the primitive cell, and didn't keep that symmetry."]}, "run_times": {"this_property": ["r²SCAN single point (8 atoms, 450 k-points, spin-polarised): 47 s on 4 vCPUs (Intel Xeon).", "NumPy and SciPy, dipolar sum over the spin density: 4 s on 4 vCPUs (Intel Xeon).", "r²SCAN single point with force-theorem magnetic anisotropy, continued from the converged state, 2 runs (8 atoms, 450 k-points, spin-polarised): 10 min (3,600-point k-mesh for the non-self-consistent bands) and 32 min (12,150-point k-mesh for the non-self-consistent bands) on 4 vCPUs (Intel Xeon).", "Together these used 2.8 vCPU-hours."]}}